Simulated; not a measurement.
{"formula": "MgZn3(CO3)4", "space_group": "R-3", "property": "refractive index and optical absorption", "method": {"name": "r²SCAN by independent particles, moved to HSE06's gap, without excitons, local fields, phonons or spin–orbit coupling", "program": "dft", "known_error": "In our tests on 54 crystals with direct gaps over 1.2 eV, it missed the refractive index measured below the gap by 3% on average, while Abbe numbers were about a quarter too high, and absorption near the edge was often only half the measured."}, "notes": ["Local fields, which are strong in a molecule or a molecular ion, would lower the index most along its bonds, and can halve the birefringence, though they hardly changed a carbonate's.", "Coordinates of k are in the reciprocal axes of the conventional cell.", "The remaining notes are on the crystal's structure and ground state.", "The gap in r²SCAN is typically 20 to 30% too narrow, by our tests."], "values": {"refractive_index_at_long_wavelengths": 1.73, "electronic_permittivity": 2.99, "refractive_index_at_589_nm": 1.75, "refractive_index_at_589_nm_by_polarisation": {"across c": 1.81, "along c": 1.6}, "birefringence_at_long_wavelengths": 0.202, "birefringence_at_589_nm": 0.212, "abbe_number": 64, "onset_of_direct_absorption_at_1_per_μm_eV": 7.03, "onset_above_band_gap_eV": 1.05, "onset_of_direct_absorption_at_10_per_μm_eV": 7.37, "direct_absorption_at_589_nm_per_μm": 0, "efficiency_of_an_ideal_solar_cell_0.5_μm_thick_by_direct_absorption_percent": 0.0}, "structure": {"cell": {"a": 4.647, "c": 29.899}, "sites": [["Mg", "3a", 0, 0, 0], ["Zn", "3b", 0, 0, 0.5], ["Zn", "6c", 0, 0, 0.2502], ["C", "6c", 0, 0, 0.125], ["C", "6c", 0, 0, 0.375], ["O", "18f", 0.0003, 0.2767, 0.875], ["O", "18f", 0.0041, 0.7256, 0.6251]], "relaxed_in": "r²SCAN", "starting_structure": "a guess, made by putting other elements into another crystal's structure, and relaxing or resizing it with learned potentials"}, "ground_state": {"method": "r²SCAN", "program": "dft", "energy_above_hull_meV_per_atom": 0, "magnetic_order": "none"}, "notes_on_the_results": {"notes": ["Every transition is moved up by 1.47 eV, which makes the least direct gap 6.82 eV, as in HSE06. The band gap in HSE06 is 5.98 eV, and without phonons nothing is absorbed between the two.", "The transition across r²SCAN's least direct gap, at the zone-boundary point k = (0, 0, 1.5), is forbidden or nearly so: its Kane energy 2|p|²/m is under 0.01 eV. The first transition at that point whose mean Kane energy is 1 eV or more lies 0.30 eV higher.", "Some polarisation reaches 1 per μm at 7.02 eV, and at 7.22 eV all of them do, a spread of 0.21 eV. By axis, it is first reached at 7.02 eV across c and 7.22 eV along c.", "Up to 14 eV, the mean ε₂, smoothed, has a peak of 3.5 at 8.9 eV.", "The onsets share the error of HSE06's gap. In our tests on crystals other than halides to which it gave 4 to 6 eV, HSE06 missed 14 measured band gaps by 0.4 eV on average, nearly always too narrow, and 28 edges of absorption by as much, either way."]}, "run_times": {"this_property": ["HSE06 single point (20 atoms, 32 k-points): 21 s on 16 vCPUs (AMD EPYC).", "r²SCAN single point with independent-particle optics, 2 runs (20 atoms, 98 k-points): 11 s (1 k-point for the optics, 33 empty bands) and 2.1 min (48 empty bands) on 4 vCPUs (AMD EPYC).", "Together these used 15 vCPU-minutes."]}}